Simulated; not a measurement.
{"formula": "Au6ZnSn2", "space_group": "Cmmm", "property": "Mössbauer parameters", "of": {"nucleus": "119Sn"}, "method": {"name": "r²SCAN", "program": "dft", "known_error": "In our tests its isomer shifts missed 27 measured ones by 0.12 mm/s on average, and its splittings were typically a quarter off, and too large for tin(II)."}, "notes": ["The parameters are for atoms at rest. Velocities are for the γ ray of 23.87 keV. The splitting has the sign of eQVzz, for the excited level's tabulated quadrupole moment Q of −132 mb (Stone, IAEA, INDC(NDS)-0833, 2021).", "The isomer shift is against CaSnO₃ or SnO₂, from the density at the nucleus by a straight line that is fitted to the measured shifts of 27 sites. How well it ranks similar crystals hasn't been tested.", "Spin–orbit coupling is left out, which can move the gradients at and beside Au and Sn. In our tests it moved some heavy elements' by next to nothing, and Bi's in Bi₂Se₃ by over half."], "values": {"sites": {"Sn": {"isomer_shift_mm_per_s": 2.56, "quadrupole_splitting_mm_per_s": 0.53, "Vzz_1e21_V_per_m2": -6.25, "asymmetry": 0.43, "Vzz_axis": "along a"}}}, "structure": {"cell": {"a": 7.313, "b": 13.827, "c": 3.564}, "sites": [["Au", "4g", 0.2079, 0, 0], ["Au", "8q", 0.1953, 0.3463, 0.5], ["Zn", "2c", 0.5, 0, 0.5], ["Sn", "4i", 0, 0.1928, 0]], "relaxed_in": "r²SCAN", "starting_structure": "a calculated one from the Alexandria database"}, "ground_state": {"method": "r²SCAN", "program": "dft", "energy_above_hull_meV_per_atom": 97, "magnetic_order": "none"}, "notes_on_the_results": {"notes": ["By Löwdin's projections, Sn's valence shell holds 1.75 s and 2.71 p electrons, of which the p orbital along the axis of Vzz holds 0.95 electrons, and the two across it 0.88 each on average. These counts move charge from anions to cations, so they compare only between sites with like neighbours, and to about 0.03 electron. In our tests an imbalance of under 0.2 electron followed the gradient poorly. In a few test crystals an s electron was worth about +3.6 mm/s of shift, and a p electron −0.4."]}, "run_times": {"this_property": ["r²SCAN single point with electric field gradients, 2 runs (9 atoms): 15 s (2,176 k-points) and 15 s (1,080 k-points) on 16 vCPUs (AMD EPYC).", "r²SCAN single point (9 atoms, 504 k-points): 36 s on 4 vCPUs (Intel Xeon).", "Together these used 10 vCPU-minutes."]}}